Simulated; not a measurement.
{"formula": "RbK2CeI6", "space_group": "R3", "property": "refractive index and optical absorption", "method": {"name": "r²SCAN+U by independent particles, moved to HSE06's gap, without excitons, local fields, phonons or spin–orbit coupling", "program": "dft", "known_error": "We have no test on magnets, and in our tests on 54 other crystals with direct gaps over 1.2 eV, it missed the refractive index measured below the gap by 3% on average."}, "notes": ["Spin–orbit coupling, which is left out, splits a partly filled f shell, and may change the gap and this spectrum markedly.", "The onsets share the error of HSE06's gap. We have no test on such magnets, and in our tests on 44 magnetic insulators of 3d metals HSE06 missed the measured gap by 0.7 eV on average.", "Coordinates of k are in the reciprocal axes of the conventional cell.", "The remaining notes are on the crystal's structure and ground state.", "In our tests on UO₂, CeO₂ and CeF₃, the gap in r²SCAN+U was about 1 to 3 eV too narrow (against the measured gaps in Chen and Kaltsoyannis, J. Phys. Chem. C 126, 11426, 2022; Lukens et al., Chemical Science, 2023; and Itoh et al., Journal of Luminescence, 2009).", "r²SCAN+U can choose the wrong magnetic order, or give one to a crystal that really has none."], "caution": "Some of these results are doubtful; see the notes after them.", "values": {"refractive_index_at_long_wavelengths": 1.66, "electronic_permittivity": 2.74, "refractive_index_at_589_nm": 1.68, "birefringence_at_long_wavelengths": 0.0, "birefringence_at_589_nm": 0.0, "abbe_number": 36, "onset_of_direct_absorption_at_1_per_μm_eV": 5.12, "onset_above_band_gap_eV": 0.68, "onset_of_direct_absorption_at_10_per_μm_eV": 5.91, "direct_absorption_at_589_nm_per_μm": 0, "efficiency_of_an_ideal_solar_cell_0.5_μm_thick_by_direct_absorption_percent": 0.0}, "structure": {"cell": {"a": 8.774, "c": 23.04}, "sites": [["Rb", "3a", 0, 0, 0], ["K", "3a", 0, 0, 0.1981], ["K", "3a", 0, 0, 0.7111], ["Ce", "3a", 0, 0, 0.5111], ["I", "9b", 0.0476, 0.3479, 0.1035], ["I", "9b", 0.0539, 0.6725, 0.2634]], "relaxed_in": "r²SCAN+U (U = 1 eV on Ce)", "starting_structure": "a calculated one from the Alexandria database"}, "ground_state": {"method": "r²SCAN+U", "program": "dft", "energy_above_hull_meV_per_atom": 29, "magnetic_order": "ferromagnetic", "kind_of_order_is_decided_in_this_method": false}, "notes_on_the_results": {"notes": ["Every transition is moved up by 2.33 eV, which makes the least direct gap 4.45 eV, as in HSE06. That is also its band gap, to within 0.02 eV.", "The transition across r²SCAN+U's least direct gap, at the zone-boundary point k = (0, 0, 1.5), is forbidden or nearly so: its Kane energy 2|p|²/m is under 0.01 eV. The first transition at that point whose mean Kane energy is 1 eV or more lies 2.31 eV higher.", "Direct absorption that is under 1 per μm, but can still matter in a thick piece, begins at the least direct gap of 4.45 eV.", "Up to 11 eV, the mean ε₂, smoothed by 0.1 eV, has 5 peaks, of which the lowest in energy and the most prominent are 0.29 at 5.2 eV, 3.9 at 7.0 eV, 3.6 at 8.3 eV and 4.7 at 9.0 eV.", "The shift exceeds the gap that it corrects, so the strength of the absorption near the edge is uncertain. Where that absorption is strong, the index is uncertain too, even at long wavelengths. In a magnet one shift for all transitions is crude, and those within an ion's own shell, which colour many such crystals, are missing. If p, d or f levels of I form a band edge, spin–orbit coupling mixes them, which can brighten a weak or forbidden transition, though not one that parity forbids. r²SCAN+U misplaces the f levels of Ce, so the transitions from or to them are unreliable.", "The remaining notes are on the crystal's structure and ground state.", "The magnetic order is undecided, since the lowest states are too close to rank with confidence. The spins lie 8.8 Å or more apart and hardly couple, so they would be paramagnetic at all but the lowest temperatures."]}, "run_times": {"this_property": ["HSE06 single point with band energies (10 atoms, 16 k-points, bands at 4 k-points, spin-polarised): 6.4 min on 16 vCPUs (Intel Xeon).", "r²SCAN+U single point with independent-particle optics, 2 runs (10 atoms, 128 k-points, spin-polarised): 3.2 min (1 k-point for the optics, 38 empty bands) and 13 min (95 empty bands, k·p interpolation between the k-points) on 16 vCPUs (Intel Xeon).", "Together these used 6.0 vCPU-hours."]}}